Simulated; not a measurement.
{"formula": "Co5IrTe12", "space_group": "C2/m", "property": "Bader charges", "method": {"name": "r²SCAN+rVV10, with Bader's analysis of the density", "program": "our DFT code", "known_error": "In our tests on over 100 crystals, our DFT code's and VASP's mean charges of an element differed by 0.01 e in the median, and by about 0.3 e at most, in perchlorates, where our DFT code's match a calculation with all the electrons."}, "notes": ["Sites are numbered by element in the order of the structure's list, and are given only where an element's atoms differ by 0.05 e or more.", "A Bader charge is not an oxidation state: in a salt it's usually smaller, and in an alloy it also counts how the atoms share the space.", "Our own script averages the atoms' charges, and gives any maximum of the density on a bond between two like atoms of a non-metal or metalloid to those atoms.", "Electrons between the atoms, as in an electride, count as an atom's unless the density has a maximum there.", "The values leave out spin–orbit coupling."], "structure": {"cell": {"a": 6.486, "b": 11.212, "c": 11.79, "beta": 100.58}, "sites": [["Co", "2a", 0, 0, 0], ["Co", "4g", 0, 0.3324, 0], ["Co", "4h", 0, 0.1668, 0.5], ["Ir", "2d", 0, 0.5, 0.5], ["Te", "4i", 0.1145, 0, 0.3804], ["Te", "4i", 0.2951, 0, 0.8853], ["Te", "8j", 0.1333, 0.3272, 0.3803], ["Te", "8j", 0.2059, 0.1664, 0.1155]], "relaxed_in": "r²SCAN+rVV10", "starting_structure": "a calculated one from the Alexandria database"}, "values": {"mean_charges_e": {"Co": 0.1, "Ir": -0.44, "Te": 0.0}, "charges_of_unlike_sites_e": {"Te1": 0.05, "Te2": -0.06, "Te3": 0.05, "Te4": -0.06}, "mean_basin_volumes_Å3": {"Co": 12.0, "Ir": 19.8, "Te": 28.5}}, "ground_state": {"method": "r²SCAN+rVV10", "program": "our DFT code", "energy_above_hull_meV_per_atom": 45, "magnetic_order": "none"}, "run_times": {"this_property": ["Our DFT code, r²SCAN+rVV10 single point with Bader charges (18 atoms, 252 k-points): 98 s on 16 vCPUs (Intel Xeon)."]}}